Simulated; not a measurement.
{"formula": "Ca2(Se2O5)(SeO3)", "space_group": "P-1", "property": "point defect", "of": {"defect": "La on Ca's site", "site": ["Ca", "2i", 0.258, 0.5442, 0.6525]}, "method": {"name": "HSE06 supercell at one k-point, with the atoms held where r²SCAN left them after a search in PBEsol, and corrected for its size", "program": "VASP 6.6.1, with our DFT code for the band gap and the permittivities, and pydefect 0.10.1 for the correction"}, "notes": ["Charges from +1 to −1 were calculated, in a supercell of 78 atoms whose images lie 10.5 Å apart. There, at one mean-value k-point, away from Γ, VASP relaxed twelve defect structures with PBEsol, and then, with r²SCAN, the best at each charge that the defect held. A relaxation stops, often at its first step in the second functional, once it is predicted to gain under 4 meV more in the first or 8 meV in the second, and that gain is counted. One that runs out of steps may have up to 50 meV left. The size correction (after Kumagai and Oba) uses a static permittivity of 6.0 to 11.7 by axis. Of two sites it is on the one that is lowest at a charge of +1, by 0.15 eV in PBEsol. Its other charges were started only there, and on another site its levels may differ.", "Where La has a partly filled d or f shell, its levels are less sure, since its structures and spins come from semilocal functionals, and a hybrid too can misplace such a shell.", "This La has its usual valence at a charge of +1, so at −1 the last electrons may be trapped on the host's atoms beside it. Only the nearest neighbours are listed, so longer bonds may be left out.", "The remaining notes are on the crystal's structure and ground state.", "The gap in r²SCAN is typically 20 to 30% too narrow, by our tests."], "caution": "Some of these results are doubtful; see the notes after them.", "structure": {"cell": {"a": 5.521, "b": 8.255, "c": 8.725, "alpha": 92.8, "beta": 95.91, "gamma": 97.33}, "sites": [["Ca", "2i", 0.2079, 0.3392, 0.0381], ["Ca", "2i", 0.258, 0.5442, 0.6525], ["Se", "2i", 0.225, 0.1774, 0.4207], ["Se", "2i", 0.2734, 0.9435, 0.8177], ["Se", "2i", 0.3242, 0.6899, 0.2396], ["O", "2i", 0.0054, 0.0222, 0.3112], ["O", "2i", 0.0484, 0.3147, 0.4782], ["O", "2i", 0.0484, 0.5733, 0.1788], ["O", "2i", 0.1819, 0.7547, 0.8702], ["O", "2i", 0.2486, 0.0731, 0.9628], ["O", "2i", 0.3674, 0.2668, 0.2798], ["O", "2i", 0.4114, 0.6267, 0.4159], ["O", "2i", 0.4903, 0.4178, 0.86]], "relaxed_in": "r²SCAN", "starting_structure": "a calculated one from the Materials Project"}, "values": {"host_band_gap_eV": 4.92, "stable_charges": [1, -1], "transition_levels": [{"charges": "+1/-1", "above_valence_band_eV": 3.23, "below_conduction_band_eV": 1.69}]}, "ground_state": {"method": "r²SCAN", "program": "our DFT code", "energy_above_hull_meV_per_atom": 0, "magnetic_order": "none"}, "notes_on_the_results": {"notes": ["VASP then ran HSE06 on three of the defect's structures and on the perfect cell, with the atoms held. Those are the states that were stable in r²SCAN or might become so, with any other spin that lay lowest in PBEsol but that neither of the two could hold, and the hybrid hasn't tested any other charge. The valence-band top is the perfect cell's highest level, moved by r²SCAN's step from its k-point to the true top, and the gap of 4.9 eV is HSE06's by our DFT code.", "As the Fermi level rises through the gap, the defect's charge goes from +1 to −1. (+1/−1) lies 3.23 eV above the valence-band top and 1.69 eV below the conduction-band bottom. It takes more than one electron at once (negative U), and there the charge 0 lies 0.27 eV higher.", "Counting from the valence-band top, the study from r²SCAN's energies, in the same gap, has (+1/−1) at 3.13 eV.", "At a charge of +1, it has 8 O at 2.43 to 2.58 Å, where Ca had 8 O at 2.40 to 2.61 Å. At a charge of −1, it has 8 O at 2.40 to 2.67 Å, where Ca had 8 O at 2.40 to 2.61 Å, and lies 0.3 Å off the site, and one O atom has moved 0.9 Å off its site.", "HSE06 often makes so wide a gap too narrow, by a few tenths of an eV or, in the widest, by over 2 eV, so levels may lie further from one edge or both than is given, and one just inside the true gap may be missed."], "on_the_method": {"known_error": "Twenty donors' levels were 0.13 eV from measured ones on average, but the eight deeper than 0.1 eV were 0.3 off and the worst 1.2."}}, "run_times": {"this_property": ["Our DFT code, r²SCAN single point (26 atoms, 24 k-points): 18 s on 4 vCPUs (AMD EPYC).", "Our DFT code, HSE06 single point with band energies (26 atoms, 18 k-points, bands at 2 k-points): 3.3 min on 16 vCPUs (AMD EPYC).", "Our DFT code, r²SCAN single point with band energies (26 atoms, 64 k-points, bands at 4 k-points): 13 s on 16 vCPUs (AMD EPYC).", "Our DFT code, r²SCAN DFPT Γ-point phonons, permittivity and Born charges with their ground state (26 atoms, 24 k-points, further k-points of its own for the field's response): 90 s on 16 vCPUs (AMD EPYC).", "pydefect, finite-size charge corrections, 13 runs: 2 to 4 s each on 4 vCPUs (AMD EPYC), summing to 31 s.", "Its runs, timed or not, include those on the perfect crystal, and the semilocal search for the defect's structures."]}}